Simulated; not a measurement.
{"material": "amorphous SiO₂/largely crystalline HfO₂ with an oxide layer of 75% Te and 25% Zr", "family": "dipole layers between amorphous silica and largely crystalline hafnia", "design": {"dopant": "Te", "codopant": "Zr", "share": 25}, "added_cations_1e14_per_cm2": {"Te": 5.44, "Zr": 1.81}, "method": "Learned potentials made this structure. NEP89 quenched the two films, and PET-MAD relaxed them, and then, with every mass set to 25 u, melted the middle of the stack at 5000 K, held it at 3200 K for 4.5 ps, cooled it to 1400 K in 9 ps and then to 100 K, and relaxed it. r²SCAN at 500 eV (PAW, Γ point, dipole correction) then relaxed it for up to 12 steps, towards 0.12 eV/Å. Atoms tagged 0 stayed where the potentials put them, and those tagged 2 moved as one body. The undoped stacks' and crystalline oxides' values were calculated beforehand in the DFT code, with the same PAW files. A threshold shift is the vacuum step of a blank, which is the same stack with a layer of HfO₂, less this stack's.", "check_against_measurements": "This method missed its check: for six elements, differences between mean shifts were 0.32 V off, where 0.25 was allowed and predicting no change gives 0.44. That supports a large change's direction, and not its size. The other quantities are unchecked. No measured shift was compared for Te. No measured shift was compared for Zr.", "limits": "There is no silicon channel, gate metal or fixed charge, and the layer was put at the interface by hand. The potentials have no explicit long-range electrostatics. PET-MAD's energies favour large dipoles more than r²SCAN's do, so it probably exaggerates differences between layers. The slab's free faces can set its gap. The melt's height is fixed by an assumed volume for each oxide, which the added thickness mostly repeats.", "note": "This is one small glass. Its step scatters from glass to glass by 0.6 to 1.2 V, depending on the layer, so only the mean of many is a prediction. A state's shares are as the DFT code divides it among the atoms, and another division would give other shares.", "zero_of_the_shifts": "The blank only adds HfO₂ to HfO₂, which should shift nothing, yet its vacuum step lies 0.26 ± 0.05 V from that of the stack with no layer, for an unknown cause. So the zero of these shifts is unsure by about that much, and those from the blank were mostly more negative than the measured ones.", "threshold_shift_of_all_cells_V": {"mean": -0.697, "standard_error": 0.067, "cells": 126, "mean_from_the_stack_with_no_layer": -0.439}, "r2SCAN": {"vacuum_step_hafnia_less_silica_eV": -0.511, "slab_gap_eV": 2.942, "highest_filled_state_shares": {"Si": 0.0, "O": 0.95, "Hf": 0.05, "Te": 0.0, "Zr": 0.0}, "lowest_empty_state_shares": {"Si": 0.04, "O": 0.46, "Hf": 0.02, "Te": 0.47, "Zr": 0.01}, "threshold_shift_V": -1.015, "largest_force_left_eV_per_angstrom": 0.101, "dopants": {"Te": {"effective_coordination_number": 3.34, "oxygen_bond_angstrom": 1.928, "share_of_its_oxygens_on_Si": 0.32, "share_of_its_oxygens_on_Hf": 0.53}, "Zr": {"effective_coordination_number": 4.31, "oxygen_bond_angstrom": 2.018, "share_of_its_oxygens_on_Si": 0.5, "share_of_its_oxygens_on_Hf": 0.4}}, "Si_O_Si_bridges": 39, "oxygens_on_one_Si": 18, "O_O_bonds": 0}, "structure_from_the_learned_potentials": {"cell_angstrom": [10.5, 10.5, 30.0], "elements": "Si Si O O Si O Si O Si Si O O O O O O Si O O Si O O Si O O O O O Si O O O O Si O O Si Si O O Si O Si Si O O Si Si O O O O O O Si O O O O O O O Si O O Si O Si Si O O Si O O O Hf Hf O Hf Hf O Hf Hf O O O O O O Hf O O O O O O O O O Hf Hf O O O Hf Hf O O O Hf O O O O Hf O Hf O O Hf Hf O Hf Hf Hf Hf O O O O O Hf O Hf O O O O O Hf O O O Hf O O O O Te Zr Zr O O Te O Te O O Te O O O O Te O O Te O", "tags": "101011110001111000100001101100000001100111100011101010011100011000010001112212221112122122111221222121121112122221211122121121211122221121211122111111111111111111111111", "positions_angstrom": [[1.151, 2.107, 12.265], [3.743, 7.962, 6.237], [6.943, 5.598, 17.028], [6.683, 7.696, 8.132], [6.855, 1.849, 16.734], [1.227, 7.797, 9.584], [5.843, 6.909, 17.04], [2.731, 5.637, 9.313], [7.82, 4.75, 7.29], [2.595, 2.684, 7.566], [5.491, 1.182, 6.403], [5.548, 4.687, 15.013], [9.264, 4.111, 16.431], [5.657, 9.815, 10.623], [8.56, 7.003, 12.238], [7.615, 5.301, 8.808], [2.109, 6.927, 8.546], [10.08, 1.79, 8.402], [6.36, 6.736, 10.572], [6.416, 6.373, 9.016], [4.412, 10.348, 8.365], [3.906, 3.559, 7.885], [4.159, 0.345, 6.829], [1.406, 0.552, 12.558], [2.79, 4.267, 18.996], [9.396, 4.462, 7.126], [4.909, 3.113, 12.739], [5.768, 7.181, 18.67], [6.806, 7.455, 6.52], [1.114, 6.364, 7.414], [6.284, 1.548, 8.9], [2.072, 2.208, 9.002], [2.573, 7.153, 5.384], [4.028, 4.717, 9.006], [5.128, 5.672, 8.353], [0.246, 2.066, 10.911], [10.459, 8.821, 9.444], [6.64, 1.864, 7.334], [7.368, 5.939, 6.264], [2.518, 2.861, 11.821], [1.488, 9.635, 13.36], [0.688, 2.918, 13.631], [9.292, 8.497, 12.3], [9.496, 8.738, 6.592], [3.752, 9.564, 5.937], [1.523, 3.654, 6.893], [4.051, 2.807, 11.364], [0.694, 1.422, 9.48], [4.449, 4.06, 10.417], [0.493, 5.216, 5.197], [5.961, 7.652, 12.891], [6.892, 3.44, 7.057], [6.468, 8.047, 16.077], [9.544, 8.254, 8.153], [1.056, 6.641, 5.822], [9.466, 8.863, 10.713], [0.718, 10.289, 9.413], [1.247, 10.038, 14.913], [3.296, 7.754, 7.801], [2.926, 1.389, 6.676], [8.011, 1.134, 6.937], [2.96, 4.568, 14.232], [9.656, 2.891, 17.426], [10.473, 7.84, 5.64], [5.292, 7.533, 5.904], [9.605, 1.288, 6.908], [10.063, 10.273, 6.527], [5.24, 0.498, 9.616], [0.107, 3.94, 6.189], [7.954, 8.522, 6.05], [10.096, 2.412, 5.8], [6.984, 6.659, 12.076], [0.046, 3.39, 18.736], [5.798, 9.175, 21.055], [1.94, 4.044, 22.986], [8.66, 0.543, 24.368], [1.927, 9.153, 19.492], [4.658, 7.548, 22.793], [3.413, 0.545, 24.378], [6.074, 2.294, 23.268], [6.725, 5.17, 12.679], [10.006, 0.625, 20.617], [4.42, 7.463, 20.672], [9.911, 4.047, 22.782], [6.499, 0.596, 19.506], [9.91, 0.546, 22.786], [4.709, 2.298, 24.744], [3.283, 9.285, 20.959], [4.659, 0.548, 22.79], [0.827, 5.795, 23.268], [8.533, 5.757, 21.093], [4.352, 6.442, 16.638], [8.804, 0.158, 15.462], [9.908, 7.546, 22.783], [1.939, 7.547, 22.988], [5.638, 4.312, 19.573], [9.957, 2.297, 24.742], [7.517, 9.296, 24.792], [7.517, 5.791, 24.797], [7.196, 9.598, 14.924], [6.074, 9.295, 23.27], [0.568, 2.396, 21.172], [3.338, 2.026, 20.095], [2.267, 2.295, 24.803], [6.886, 2.64, 19.488], [4.692, 0.383, 20.636], [3.057, 1.514, 17.087], [2.268, 9.296, 24.802], [8.54, 9.369, 20.851], [3.412, 7.545, 24.38], [7.189, 0.545, 22.976], [4.659, 4.052, 22.792], [1.939, 0.545, 22.99], [0.568, 9.207, 21.094], [0.826, 2.294, 23.271], [8.222, 4.188, 19.207], [1.957, 2.41, 18.598], [9.6, 8.336, 16.497], [9.958, 9.291, 24.742], [8.663, 7.541, 24.369], [4.066, 3.944, 20.702], [7.516, 2.292, 24.791], [9.748, 4.014, 20.683], [2.826, 5.872, 17.731], [0.826, 9.294, 23.271], [7.111, 5.824, 19.62], [7.189, 4.045, 22.978], [8.603, 2.116, 20.597], [5.661, 2.287, 21.159], [0.256, 1.799, 16.877], [7.186, 7.543, 22.984], [3.412, 4.045, 24.379], [9.958, 5.792, 24.739], [8.662, 4.042, 24.367], [3.028, 7.392, 19.033], [0.493, 5.728, 21.053], [4.709, 5.796, 24.754], [6.388, 0.369, 16.372], [2.266, 5.796, 24.799], [9.762, 7.374, 20.754], [1.162, 0.612, 19.344], [3.473, 5.774, 21.085], [4.711, 9.297, 24.748], [6.072, 5.792, 23.275], [0.401, 7.736, 19.004], [5.672, 10.306, 13.826], [8.272, 9.33, 13.202], [1.954, 3.898, 16.647], [2.228, 3.028, 14.997], [4.913, 9.286, 12.426], [10.401, 10.282, 16.429], [9.252, 10.328, 18.647], [0.316, 8.585, 12.896], [7.573, 9.472, 19.209], [7.166, 2.77, 15.399], [10.063, 6.84, 17.494], [1.311, 6.62, 16.746], [1.852, 9.508, 17.378], [4.801, 4.966, 13.321], [4.352, 1.399, 10.675], [8.252, 2.043, 17.671], [5.831, 2.54, 17.734], [3.986, 10.044, 18.731], [7.573, 4.635, 15.404], [6.006, 6.244, 21.189], [2.981, 9.088, 12.977], [3.567, 10.222, 16.902], [8.468, 7.318, 19.076]]}, "structure_after_r2SCAN": {"cell_angstrom": [10.5, 10.5, 30.0], "elements": "Si Si O O Si O Si O Si Si O O O O O O Si O O Si O O Si O O O O O Si O O O O Si O O Si Si O O Si O Si Si O O Si Si O O O O O O Si O O O O O O O Si O O Si O Si Si O O Si O O O Hf Hf O Hf Hf O Hf Hf O O O O O O Hf O O O O O O O O O Hf Hf O O O Hf Hf O O O Hf O O O O Hf O Hf O O Hf Hf O Hf Hf Hf Hf O O O O O Hf O Hf O O O O O Hf O O O Hf O O O O Te Zr Zr O O Te O Te O O Te O O O O Te O O Te O", "tags": "101011110001111000100001101100000001100111100011101010011100011000010001112212221112122122111221222121121112122221211122121121211122221121211122111111111111111111111111", "positions_angstrom": [[1.356, 1.777, 12.263], [3.743, 7.962, 6.237], [7.517, 4.996, 16.824], [6.683, 7.696, 8.132], [7.292, 1.242, 16.594], [1.248, 7.792, 9.584], [6.35, 6.243, 16.886], [2.733, 5.636, 9.305], [7.82, 4.75, 7.29], [2.595, 2.684, 7.566], [5.491, 1.182, 6.403], [6.074, 4.015, 14.887], [9.734, 3.456, 16.279], [5.81, 9.759, 10.546], [8.792, 6.801, 11.966], [7.615, 5.301, 8.808], [2.109, 6.927, 8.546], [10.08, 1.79, 8.402], [6.366, 6.728, 10.595], [6.416, 6.373, 9.016], [4.412, 10.348, 8.365], [3.906, 3.559, 7.885], [4.159, 0.345, 6.829], [1.702, 0.212, 12.39], [3.301, 3.578, 18.89], [9.396, 4.462, 7.126], [5.136, 2.92, 12.579], [6.286, 6.494, 18.509], [6.806, 7.455, 6.52], [1.114, 6.364, 7.414], [6.284, 1.548, 8.9], [2.072, 2.208, 9.002], [2.573, 7.153, 5.384], [4.028, 4.717, 9.006], [5.128, 5.672, 8.353], [0.351, 1.852, 10.975], [10.508, 8.829, 9.385], [6.64, 1.864, 7.334], [7.368, 5.939, 6.264], [2.633, 2.686, 11.845], [1.764, 9.256, 13.151], [1.004, 2.418, 13.75], [9.507, 8.292, 12.146], [9.496, 8.738, 6.592], [3.752, 9.564, 5.937], [1.523, 3.654, 6.893], [4.137, 2.716, 11.305], [0.72, 1.38, 9.459], [4.436, 4.029, 10.403], [0.493, 5.216, 5.197], [6.379, 7.456, 13.007], [6.892, 3.44, 7.057], [6.866, 7.441, 15.936], [9.544, 8.254, 8.153], [1.056, 6.641, 5.822], [9.535, 8.914, 10.648], [0.789, 10.265, 9.263], [1.568, 9.544, 14.722], [3.296, 7.754, 7.801], [2.926, 1.389, 6.676], [8.011, 1.134, 6.937], [3.355, 4.077, 14.297], [10.126, 2.213, 17.261], [10.473, 7.84, 5.64], [5.292, 7.533, 5.904], [9.605, 1.288, 6.908], [10.063, 10.273, 6.527], [5.295, 0.443, 9.595], [0.107, 3.94, 6.189], [7.954, 8.522, 6.05], [10.096, 2.412, 5.8], [7.209, 6.457, 12.002], [0.526, 2.689, 18.57], [6.352, 8.518, 20.867], [2.493, 3.381, 22.824], [9.213, -0.12, 24.206], [2.457, 8.487, 19.315], [5.211, 6.885, 22.631], [3.966, -0.118, 24.216], [6.627, 1.631, 23.106], [6.956, 4.946, 12.509], [10.533, -0.041, 20.46], [4.953, 6.794, 20.526], [10.464, 3.384, 22.62], [7.013, -0.054, 19.317], [10.462, -0.117, 22.624], [5.262, 1.635, 24.582], [3.82, 8.632, 20.776], [5.212, -0.114, 22.628], [1.38, 5.132, 23.106], [9.071, 5.097, 20.957], [4.875, 5.722, 16.489], [9.094, -0.647, 15.508], [10.461, 6.883, 22.621], [2.492, 6.884, 22.826], [6.168, 3.665, 19.478], [10.51, 1.634, 24.58], [8.07, 8.633, 24.63], [8.07, 5.128, 24.635], [7.404, 9.041, 14.77], [6.627, 8.632, 23.108], [1.119, 1.738, 20.991], [3.871, 1.326, 19.936], [2.819, 1.632, 24.641], [7.408, 1.988, 19.35], [5.208, -0.272, 20.468], [3.526, 0.858, 16.929], [2.82, 8.632, 24.64], [9.06, 8.723, 20.699], [3.964, 6.882, 24.218], [7.742, -0.118, 22.814], [5.212, 3.389, 22.63], [2.492, -0.118, 22.828], [1.107, 8.543, 20.928], [1.379, 1.632, 23.11], [8.74, 3.534, 19.064], [2.453, 1.733, 18.471], [10.183, 7.573, 16.331], [10.511, 8.628, 24.58], [9.216, 6.878, 24.207], [4.589, 3.265, 20.57], [8.069, 1.629, 24.629], [10.281, 3.355, 20.527], [3.372, 5.18, 17.637], [1.378, 8.631, 23.109], [7.65, 5.171, 19.487], [7.742, 3.382, 22.816], [9.134, 1.452, 20.443], [6.184, 1.615, 21.006], [0.684, 1.119, 16.672], [7.739, 6.88, 22.822], [3.964, 3.382, 24.217], [10.511, 5.129, 24.577], [9.215, 3.379, 24.205], [3.565, 6.726, 18.874], [1.032, 5.066, 20.862], [5.262, 5.133, 24.592], [6.692, -0.199, 16.241], [2.819, 5.132, 24.637], [10.3, 6.712, 20.602], [1.669, -0.067, 19.169], [4.019, 5.108, 20.924], [5.264, 8.634, 24.586], [6.625, 5.13, 23.113], [0.933, 7.07, 18.847], [5.845, 9.936, 13.757], [8.539, 9.103, 13.099], [2.386, 3.192, 16.584], [2.67, 2.442, 14.906], [5.182, 8.96, 12.296], [10.788, 9.588, 16.329], [9.751, 9.664, 18.496], [0.564, 8.26, 12.636], [8.074, 8.808, 19.074], [7.666, 2.113, 15.244], [10.62, 6.126, 17.366], [1.864, 5.894, 16.639], [2.334, 8.845, 17.184], [5.145, 4.644, 13.42], [4.368, 1.312, 10.602], [8.71, 1.384, 17.516], [6.324, 1.996, 17.597], [4.487, 9.374, 18.527], [8.096, 3.966, 15.238], [6.559, 5.616, 21.038], [3.243, 8.688, 12.737], [4.031, 9.579, 16.716], [8.997, 6.661, 18.929]]}, "run_times": ["melt and quench of 2 cells with the learned potential PET-MAD, 64 runs (168 atoms): 2,189 to 7,628 s each on 4 vCPUs (AMD EPYC, Intel Xeon).", "r²SCAN relaxation, 128 runs (168 atoms): 124 to 956 s each on 16 vCPUs (AMD EPYC, Intel Xeon).", "HSE06 single point, 3 runs (168 atoms): 392 to 545 s each on 16 vCPUs (AMD EPYC)."]}